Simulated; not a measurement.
{"material": "amorphous Hf₅₅Y₄₅ oxide", "family": "amorphous high-κ oxides", "design": {"base": "Hf", "second": "Y", "second_percent": 45, "third": null, "third_percent": 0, "fourth": null, "fourth_percent": 0, "nitrogen": 0}, "nominal_atomic_percent": {"Hf": 19.82, "O": 63.96, "Y": 16.22}, "method": "The learned potential PET-MAD-S 1.6 cooled 6 melts of about 99 atoms (starting temperature 4200 to 4500 K) at 93 to 280 K/ps, with its pressure corrected to DFT's, to 45% of their starting temperature, and then to 300 K in a few ps. r²SCAN+rVV10 then relaxed each glass's atoms and volume at 0 K. Springs kept the hot anions from pairing. So fast a quench leaves more disorder than a real glass has, and the composition may really crystallise or unmix. VASP then calculated the cells in r²SCAN+rVV10 at one k-point, without spin. A cell counts as relaxed if no force is over 0.15 eV/Å. A learned potential proposes how the ions follow a strain or a field, and directions in which it slides are pinned. That can leave one cell's modulus a fifth too high. The moduli are Voigt's averages, an upper bound. Neighbours are counted within 1.32 times the cation's usual distance to its three nearest anions, and their means are over the cations. The mean bond length averages each kind of bond's median. The formation energy is from the elements' crystals and molecules, whose runs had their own cutoff and k-meshes, with no correction. The electrons' responses are plain r²SCAN's. The spectrum is of independent electrons on a finer mesh, with the empty bands raised by HSE06's shift. Tauc's line is fitted where α is 30,000 to 200,000 per cm, and no gap is given where it ends well below the cells' lowest transitions. The index is at 633 nm, from ε∞ in a finite field, with that spectrum's dispersion.", "check_against_measurements": {"summary": "Against measurements on dense films and bulk glasses of oxides and oxynitrides, this method's mean error, and its root-mean-square error in a change, were: density 1% low and 5% (45 cases); Young's modulus 18% low and 21% (29 cases); index 1% high and 3% (34 cases); dielectric constant κ 3% low and 37% (76 cases); Tauc gap 13% low and 23% (31 cases, and 1 with no value). Over amorphous materials of all sorts, they were 1% high and 2% for 50 bond lengths, and 1% high and 13% for 53 coordination numbers. No formation energy or thermal conductivity was compared.", "properties": {"density": {"bar": "met", "least_change_taken_as_resolved": "12%"}, "Young's modulus": {"bar": "missed, with an error in a change of 21% (23% among films), against a bar of 11% and 64% for predicting no change", "least_change_taken_as_resolved": "26%"}, "refractive index": {"bar": "missed, with an error in a change of 4.1% among films, against a bar of 3.5% and 19% for predicting no change", "least_change_taken_as_resolved": "7%"}, "dielectric constant κ": {"bar": "missed, with an error in a change of 37% (45% among films), against a bar of 15% and 90% for predicting no change", "least_change_taken_as_resolved": "57%"}, "Tauc gap": {"bar": "missed, with an error in a change of 23%, against a bar of 9% and 39% for predicting no change", "least_change_taken_as_resolved": "26%"}, "mean bond length": {"bar": "missed, with an error in a change of 2.7% among films, against a bar of 2% and 22% for predicting no change", "least_change_taken_as_resolved": "4%"}, "mean coordination number": {"bar": "missed, with an error in a change of 13% (15% among films), against a bar of 10% and 69% for predicting no change", "least_change_taken_as_resolved": "17%"}}}, "density_g_per_cm3": {"mean": 7.702, "standard_error": 0.025, "cells": 6}, "youngs_modulus_gpa": {"mean": 132.148, "standard_error": 3.309, "cells": 6}, "refractive_index": {"mean": 2.052, "standard_error": 0.003, "cells": 4}, "static_dielectric_constant": {"mean": 20.13, "standard_error": 0.601, "cells": 4}, "tauc_gap_ev": {"mean": 5.464, "standard_error": 0.033, "cells": 4}, "mean_coordination": {"mean": 6.477, "standard_error": 0.026, "cells": 6}, "mean_bond_length_angstrom": {"mean": 2.201, "standard_error": 0.003, "cells": 6}, "formation_energy_ev_per_atom": {"mean": -3.808, "standard_error": 0.005, "cells": 6}, "reuss_lower_bound_on_youngs_modulus_gpa": 113.823, "neighbours": {"Hf": {"O": {"number": 6.263, "median_distance_angstrom": 2.102}}, "O": {"Hf": {"number": 1.945, "median_distance_angstrom": 2.102}, "Y": {"number": 1.703, "median_distance_angstrom": 2.313}}, "Y": {"O": {"number": 6.74, "median_distance_angstrom": 2.313}}}, "spectrum": {"note": "Near and below the gap it includes the defect states that so fast a quench leaves.", "photon_energy_ev": [4.5, 5.0, 5.5, 6.0, 6.5, 7.0, 7.5, 8.0, 8.5], "epsilon_2": [0.0, 0.0, 0.039, 0.374, 1.246, 2.58, 3.868, 4.817, 5.269]}, "notes_on_the_results": {"remarks": ["1 of the 6 melts showed Bragg peaks at first, and ended amorphous only when cooled again, faster.", "HSE06's highest filled and lowest empty levels at Γ, which may be a defect's, lie 5.27, 5.22, 5.20, 5.54 eV apart in the cells. It puts the six levels on each side of the gap 1.09 eV further apart, on average, than r²SCAN does.", "Tauc's line is fitted to the cells' mean r²SCAN spectrum of independent electrons, raised by that much, where α is 30,000 to 200,000 cm⁻¹. α first reaches 10,000 cm⁻¹ at 5.65 eV and 100,000 cm⁻¹ at 6.30 eV.", "The cells' own indices are 2.051, 2.056, 2.055, 2.044, and those cells' mean density is 7.676 g/cm³."]}, "run_times": ["melt and quench on the learned potential PET-MAD-S 1.6 (with VASP's single points, to correct its pressure), 6 runs (97 to 100 atoms): 3,590 to 10,285 s each on 4 vCPUs (AMD EPYC, Intel Xeon).", "r²SCAN+rVV10 relaxation in VASP, 6 runs (97 to 100 atoms): 322 to 1,553 s each on 16 vCPUs (AMD EPYC).", "r²SCAN response to a field in VASP, 4 runs (97 to 100 atoms): 1,778 to 2,303 s each on 16 vCPUs (AMD EPYC).", "r²SCAN+rVV10 force constants in VASP, 4 runs (97 to 100 atoms): 570 to 921 s each on 16 vCPUs (AMD EPYC, Intel Xeon).", "r²SCAN+rVV10 elastic constants in VASP, 6 runs (97 to 100 atoms): 1,120 to 1,999 s each on 16 vCPUs (AMD EPYC, Intel Xeon).", "HSE06 levels in VASP, 4 runs (97 to 100 atoms): 174 to 496 s each on 16 vCPUs (AMD EPYC, Intel Xeon).", "r²SCAN optical spectrum in VASP, 4 runs (97 to 100 atoms): 530 to 1,240 s each on 16 vCPUs (AMD EPYC, Intel Xeon)."]}